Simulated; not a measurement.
{"formula": "FeRu6P4", "space_group": "P-6m2", "property": "relaxed structure and formation energy", "method": {"name": "r²SCAN", "program": "dft", "known_error": "On magnetic metals in our tests, it missed measured formation enthalpies by 0.08 eV per atom and volumes by 2% on average. Its competing phases and elements may have used any of our builds. Put on one zero, their energies agreed within 0.13 meV per atom in nine of ten, but about one magnetic run in fifty ended in another state."}, "notes": ["A learned potential took the relaxation's first steps, and DFT finished it. No distortion of lower symmetry was looked for, except any that an order of spins or orbitals brings, so the crystal may be unstable against one.", "The hull is built from a list of measured and predicted phases of these elements, in the same method. Most of those were relaxed by a learned potential and then loosely by DFT, which in a few left the potential's cell as it was.", "In our tests the cohesive energies of 22 transition metals missed by 0.4 eV per atom on average, and a compound carries its elements' errors in proportion.", "The states at the Fermi level are averaged over about 0.1 eV.", "A label such as Ru1 counts that element's sites, in the structure's order.", "Our list of phases has no other structure of this formula, so none was compared.", "r²SCAN puts the magnetic metals Cr, Fe and Co too low in energy beside many of their compounds, so one that has been made can seem unstable, most of all where that element is among its competing phases. In our tests, the formation energies of CoSb, Co₂P, Zr₂Co, HfCo₂, FeGe, FeSi and Cr₃Si lay about 0.1 to 0.2 eV per atom above measured ones, but those of Pt's alloys with Cr or Fe (CrPt₃, FePt, FePt₃ and Fe₃Pt) lay about as far below.", "r²SCAN can give a metal moments that are too large, or that the real one lacks, and can choose the wrong order."], "caution": "Some of these results are doubtful; see the notes after them.", "structure": {"cell": {"a": 6.913, "c": 3.561}, "sites": [["Fe", "1a", 0, 0, 0], ["Ru", "3j", 0.5357, 0.4643, 0], ["Ru", "3k", 0.191, 0.809, 0.5], ["P", "1c", "1/3", "2/3", 0], ["P", "3k", 0.8123, 0.1877, 0.5]], "relaxed_in": "r²SCAN", "before_relaxation": {"source": "a calculated one from the Alexandria database", "space_group": "P-6m2", "cell": {"a": 6.955, "c": 3.592}, "sites": [["Fe", "1a", 0, 0, 0], ["Ru", "3j", 0.5352, 0.4648, 0], ["Ru", "3k", 0.1898, 0.8102, 0.5], ["P", "1c", "1/3", "2/3", 0], ["P", "3k", 0.8109, 0.1891, 0.5]]}}, "values": {"formation_energy_eV_per_atom": -0.442, "energy_above_hull_meV_per_atom": 64, "cohesive_energy_eV_per_atom": 5.53, "band_gap_eV": 0.0, "states_at_fermi_level_per_eV_per_atom": 0.36, "unenhanced_sommerfeld_coefficient_mJ_per_K2_per_mol_of_atoms": 0.84, "density_g_per_cm3": 8.86, "volume_Å3_per_atom": 13.4, "magnetic_order": "antiferromagnetic", "kind_of_order_is_decided_in_this_method": false, "net_moment_μB_per_formula_unit": 0.0, "dimensions_of_bonding": 3, "is_polar": false, "nearest_neighbours_Å": {"Ru–P": 2.27, "Fe–P": 2.87}, "neighbours": {"Fe": "6 P at 2.87 Å and 6 Ru at 2.90 Å [FeP₆ trigonal prism]", "Ru1": "5 P (1 at 2.42 and 4 at 2.44 Å) and 6 Ru (2 at 2.72 and 4 at 2.80 Å)", "Ru2": "4 P (2 at 2.27 and 2 at 2.46 Å), 6 Ru (4 at 2.80 and 2 at 2.95 Å) and 2 Fe at 2.90 Å [RuP₄ tetrahedron, angles 93 to 118°]", "P1": "9 Ru (3 at 2.42 and 6 at 2.46 Å)", "P2": "6 Ru (2 at 2.27 and 4 at 2.44 Å) and 2 Fe at 2.87 Å"}, "shortest_distances_of_other_pairs_Å": {"Fe–Fe": 3.56}, "lowest_mixture_of_other_formulas": [{"formula": "Ru3P2", "space_group": "P-3m1", "share_of_atoms": 0.909, "formation_energy_eV_per_atom": -0.557, "structure_is_from": "Alexandria"}, {"formula": "Fe", "share_of_atoms": 0.091}], "energy_above_that_mixture_meV_per_atom": 64}, "notes_on_the_results": {"notes": ["Through its 6 P, Fe shares faces with 2 Fe, edges with 12 Ru, and corners with 12 Ru. Through its 5 P, Ru1 shares edges with 2 Fe and 8 Ru, and corners with 4 Fe and 12 Ru (Ru–P–Ru 120 to 134°). Through its 4 P, Ru2 shares edges with 2 Fe and 6 Ru, and corners with 14 Ru (Ru–P–Ru 93 to 140°).", "The formation energy is relative to ferromagnetic bcc Fe, hcp Ru and black P (measured enthalpies usually start from red P or else from white P, which lies higher).", "The magnetic order is undecided, since the lowest states are too close to rank with confidence."]}, "run_times": {"relaxation_and_ground_state": ["The learned potential PET-OMat, first guess at the structure, which DFT may not use (11 atoms): 10 s on 4 vCPUs (Intel Xeon).", "r²SCAN single point, 6 runs (11 atoms): from 13 s (112 k-points, spin-polarised) to 42 s (576 k-points, spin-polarised, light settings) on 4 vCPUs (Intel Xeon), summing to 3.0 min.", "r²SCAN single point, 6 runs (spin-polarised): from 20 s (22 atoms, 7×7×7 k-mesh) to 86 s (44 atoms, 144 k-points, light settings) on 16 vCPUs, summing to 3.9 min.", "r²SCAN relaxation, 2 runs (spin-polarised): 17 s (11 atoms, 360 k-points, 7 steps) and 35 s (22 atoms, 6×6×6 k-mesh, 4 steps) on 16 vCPUs.", "r²SCAN single point with band energies (22 atoms, 7×7×7 k-mesh, bands at 88 k-points, spin-polarised): 48 s on 16 vCPUs (AMD EPYC).", "Together these used 1.7 vCPU-hours."]}}